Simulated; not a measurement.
{"material": "amorphous SiO₂/largely crystalline HfO₂ with an oxide layer of 50% Al and 50% Zr", "family": "dipole layers between amorphous silica and largely crystalline hafnia", "design": {"dopant": "Al", "codopant": "Zr", "share": 50}, "added_cations_1e14_per_cm2": {"Al": 3.63, "Zr": 3.63}, "method": "Learned potentials made this structure. NEP89 quenched the two films, and PET-MAD relaxed them, and then, with every mass set to 25 u, melted the middle of the stack at 5000 K, held it at 3200 K for 4.5 ps, cooled it to 1400 K in 9 ps and then to 100 K, and relaxed it. r²SCAN at 500 eV (PAW, Γ point, dipole correction) then relaxed it for up to 12 steps, towards 0.12 eV/Å. Atoms tagged 0 stayed where the potentials put them, and those tagged 2 moved as one body. The undoped stacks' and crystalline oxides' values were calculated beforehand in the DFT code, with the same PAW files. A threshold shift is the vacuum step of a blank, which is the same stack with a layer of HfO₂, less this stack's.", "check_against_measurements": "This method missed its check: for six elements, differences between mean shifts were 0.32 V off, where 0.25 was allowed and predicting no change gives 0.44. That supports a large change's direction, and not its size. The other quantities are unchecked. Measured with Al alone, in other stacks: +40 mV for each 10¹⁴/cm² (Suarez-Segovia et al., IEEE Electron Device Letters), and +0.12 V for 0.56 nm of its oxide (Zheng et al., IEEE Transactions on Electron Devices, 2022). No measured shift was compared for Zr.", "limits": "There is no silicon channel, gate metal or fixed charge, and the layer was put at the interface by hand. The potentials have no explicit long-range electrostatics. PET-MAD's energies favour large dipoles more than r²SCAN's do, so it probably exaggerates differences between layers. The slab's free faces can set its gap. The melt's height is fixed by an assumed volume for each oxide, which the added thickness mostly repeats.", "note": "This is one small glass. Its step scatters from glass to glass by 0.6 to 1.2 V, depending on the layer, so only the mean of many is a prediction. A state's shares are as the DFT code divides it among the atoms, and another division would give other shares.", "zero_of_the_shifts": "The blank only adds HfO₂ to HfO₂, which should shift nothing, yet its vacuum step lies 0.26 ± 0.05 V from that of the stack with no layer, for an unknown cause. So the zero of these shifts is unsure by about that much, and those from the blank were mostly more negative than the measured ones.", "threshold_shift_of_all_cells_V": {"mean": 0.092, "standard_error": 0.076, "cells": 128, "mean_from_the_stack_with_no_layer": 0.357}, "r2SCAN": {"vacuum_step_hafnia_less_silica_eV": 0.06, "slab_gap_eV": 3.494, "highest_filled_state_shares": {"O": 0.94, "Si": 0.01, "Hf": 0.04, "Zr": 0.0, "Al": 0.01}, "lowest_empty_state_shares": {"O": 0.67, "Si": 0.33, "Hf": 0.0, "Zr": 0.0, "Al": 0.0}, "threshold_shift_V": -1.205, "largest_force_left_eV_per_angstrom": 0.103, "dopants": {"Al": {"effective_coordination_number": 4.12, "oxygen_bond_angstrom": 1.784, "share_of_its_oxygens_on_Si": 0.24, "share_of_its_oxygens_on_Hf": 0.76}, "Zr": {"effective_coordination_number": 5.25, "oxygen_bond_angstrom": 2.088, "share_of_its_oxygens_on_Si": 0.24, "share_of_its_oxygens_on_Hf": 0.71}}, "Si_O_Si_bridges": 41, "oxygens_on_one_Si": 13, "O_O_bonds": 0}, "structure_from_the_learned_potentials": {"cell_angstrom": [10.5, 10.5, 29.0], "elements": "O O O O O O O O O Si O O Si Si O Si Si Si O O O O O O O Si O O O O O Si O O O O O O O O O O Si Si Si O Si O O O Si O O O Si Si O O Si Si Si O Si O Si Si O O Si O Si Si O Hf O O Hf Hf Hf O O Hf Hf O O O O Hf O O O O Hf Hf Hf Hf Hf O O O O Hf Hf O O O Hf O Hf O O O Hf Hf O O Hf O O Hf O Hf O O O Hf Hf O O O O O O Hf O O O O O O O O O O O O O Zr Al O Al Al O O O O Zr O O O Zr Al O O Zr O", "tags": "0110111011010100010100100010011100100001110011011111110100010000010011112111221212211112112211111122211222221222112122222212122111112212221211111111111111111111111111", "positions_angstrom": [[2.528, 2.356, 7.888], [2.733, 0.046, 12.029], [9.419, 0.11, 10.725], [9.384, 2.866, 5.615], [3.72, 0.196, 14.475], [0.003, 1.56, 12.684], [9.267, 5.369, 9.891], [5.701, 1.542, 8.273], [3.757, 1.608, 10.053], [1.699, 8.391, 9.829], [9.777, 0.232, 5.885], [2.562, 7.802, 11.011], [1.121, 2.605, 8.662], [10.348, 1.793, 14.33], [4.651, 5.591, 5.345], [5.046, 5.304, 8.5], [5.757, 1.38, 6.66], [9.299, 9.21, 9.85], [10.267, 6.33, 7.701], [9.013, 1.025, 14.768], [6.161, 8.542, 8.003], [0.676, 4.146, 8.505], [1.856, 8.85, 13.97], [8.3, 8.687, 6.333], [2.06, 7.514, 8.486], [2.782, 2.344, 6.269], [4.286, 2.555, 13.484], [6.246, 7.569, 5.56], [6.214, 5.723, 7.468], [6.793, 1.577, 13.532], [0.11, 8.322, 10.198], [9.144, 4.405, 11.177], [2.756, 3.814, 5.582], [6.211, 10.37, 6.186], [5.895, 2.286, 11.186], [10.495, 1.789, 7.821], [9.468, 9.701, 8.339], [2.093, 6.323, 6.176], [4.251, 1.66, 6.047], [2.137, 9.961, 9.547], [1.147, 1.775, 10.226], [5.434, 8.803, 10.624], [6.706, 8.83, 6.506], [8.045, 3.649, 6.202], [2.597, 0.637, 10.557], [3.476, 4.005, 15.799], [3.29, 5.213, 6.164], [7.922, 8.317, 9.952], [9.233, 2.812, 10.675], [5.374, 6.568, 9.592], [7.04, 5.375, 13.019], [5.255, 3.912, 9.324], [5.966, 4.168, 13.33], [7.661, 4.805, 11.638], [1.117, 7.121, 7.215], [5.747, 2.572, 12.82], [1.428, 1.684, 5.621], [7.371, 4.934, 5.373], [9.78, 4.975, 8.467], [10.078, 1.521, 11.156], [6.162, 5.963, 5.862], [6.855, 2.518, 6.225], [9.676, 9.382, 6.769], [8.59, 4.231, 7.642], [10.389, 1.69, 6.189], [6.327, 8.109, 9.535], [3.717, 4.89, 7.694], [0.492, 8.458, 6.523], [3.113, 9.678, 13.444], [10.363, 4.684, 12.118], [5.197, 2.323, 9.69], [7.474, 1.494, 15.027], [3.472, 9.024, 23.655], [3.619, 4.618, 13.814], [8.717, 1.488, 18.501], [6.115, 6.718, 12.916], [1.723, 2.624, 23.224], [1.724, 7.873, 23.222], [3.027, 1.901, 15.236], [6.975, 6.584, 23.591], [5.141, 9.868, 18.09], [3.472, 5.209, 22.124], [5.224, 7.872, 23.223], [1.86, 4.73, 18.024], [0.34, 2.319, 19.406], [3.824, 5.431, 12.007], [5.034, 6.997, 17.859], [10.477, 10.459, 22.124], [3.101, 7.734, 19.429], [1.209, 10.325, 18.063], [10.471, 3.774, 23.648], [5.222, 9.339, 21.835], [1.88, 3.63, 19.672], [5.074, 3.428, 19.684], [6.666, 5.896, 18.354], [1.022, 7.465, 15.122], [8.623, 4.54, 15.782], [0.212, 7.664, 19.249], [10.474, 6.585, 23.591], [3.475, 1.334, 23.597], [1.724, 4.088, 21.833], [1.661, 9.085, 19.514], [6.995, 0.331, 18.072], [8.726, 9.343, 21.831], [1.726, 1.362, 21.643], [8.727, 6.614, 21.636], [8.723, 2.622, 23.217], [10.474, 9.026, 23.648], [9.008, 3.317, 19.488], [6.971, 3.773, 23.644], [5.22, 1.36, 21.637], [6.975, 1.333, 23.588], [0.189, 6.001, 18.092], [3.605, 5.66, 16.989], [5.223, 6.611, 21.639], [7.468, 2.986, 15.644], [5.222, 2.623, 23.218], [8.723, 4.091, 21.829], [8.729, 1.363, 21.635], [10.473, 5.208, 22.122], [1.726, 6.61, 21.639], [6.974, 10.456, 22.122], [10.027, 6.118, 16.146], [3.474, 3.776, 23.65], [8.645, 6.742, 18.332], [6.972, 5.208, 22.122], [3.474, 10.458, 22.128], [10.475, 4.813, 19.973], [3.495, 1.377, 16.993], [6.748, 7.426, 19.738], [3.53, 4.772, 20.13], [3.471, 10.238, 19.957], [1.726, 9.337, 21.831], [8.725, 7.875, 23.219], [9.242, 4.222, 17.783], [3.473, 6.583, 23.594], [10.474, 1.334, 23.594], [5.221, 4.089, 21.828], [5.112, 4.501, 18.028], [6.974, 9.024, 23.648], [7.075, 4.352, 19.845], [1.906, 6.98, 16.867], [5.738, 1.754, 18.809], [10.25, 10.073, 20.078], [9.796, 8.437, 15.139], [7.244, 5.849, 16.458], [2.059, 3.386, 13.592], [8.612, 8.385, 19.658], [0.696, 4.437, 13.585], [1.116, 1.341, 15.158], [4.059, 0.853, 18.548], [5.382, 7.562, 14.393], [1.581, 5.857, 14.081], [4.28, 6.339, 15.087], [4.307, 8.508, 13.232], [6.678, 8.241, 15.262], [4.921, 8.444, 19.463], [10.078, 3.434, 14.59], [6.822, 0.529, 16.1], [7.144, 9.965, 20.001], [8.309, 7.807, 16.209], [10.376, 0.745, 18.735], [8.224, 5.553, 14.062], [3.355, 2.328, 19.428], [4.364, 7.234, 11.543], [8.35, 9.223, 17.783]]}, "structure_after_r2SCAN": {"cell_angstrom": [10.5, 10.5, 29.0], "elements": "O O O O O O O O O Si O O Si Si O Si Si Si O O O O O O O Si O O O O O Si O O O O O O O O O O Si Si Si O Si O O O Si O O O Si Si O O Si Si Si O Si O Si Si O O Si O Si Si O Hf O O Hf Hf Hf O O Hf Hf O O O O Hf O O O O Hf Hf Hf Hf Hf O O O O Hf Hf O O O Hf O Hf O O O Hf Hf O O Hf O O Hf O Hf O O O Hf Hf O O O O O O Hf O O O O O O O O O O O O O Zr Al O Al Al O O O O Zr O O O Zr Al O O Zr O", "tags": "0110111011010100010100100010011100100001110011011111110100010000010011112111221212211112112211111122211222221222112122222212122111112212221211111111111111111111111111", "positions_angstrom": [[2.528, 2.356, 7.888], [2.677, 0.001, 12.004], [9.375, 0.105, 10.69], [9.384, 2.866, 5.615], [3.689, 0.12, 14.423], [-0.06, 1.544, 12.622], [9.244, 5.384, 9.875], [5.701, 1.542, 8.273], [3.722, 1.59, 10.028], [1.674, 8.382, 9.829], [9.777, 0.232, 5.885], [2.514, 7.788, 11.021], [1.121, 2.605, 8.662], [10.282, 1.728, 14.268], [4.651, 5.591, 5.345], [5.046, 5.304, 8.5], [5.757, 1.38, 6.66], [9.275, 9.197, 9.845], [10.267, 6.33, 7.701], [8.952, 0.948, 14.689], [6.161, 8.542, 8.003], [0.676, 4.146, 8.505], [1.798, 8.782, 13.928], [8.3, 8.687, 6.333], [2.06, 7.514, 8.486], [2.782, 2.344, 6.269], [4.219, 2.471, 13.39], [6.246, 7.569, 5.56], [6.214, 5.723, 7.468], [6.738, 1.481, 13.436], [0.084, 8.309, 10.181], [9.072, 4.382, 11.126], [2.756, 3.814, 5.582], [6.211, 10.37, 6.186], [5.876, 2.241, 11.137], [10.495, 1.789, 7.821], [9.468, 9.701, 8.339], [2.093, 6.323, 6.176], [4.251, 1.66, 6.047], [2.109, 9.949, 9.523], [1.121, 1.764, 10.206], [5.37, 8.793, 10.6], [6.706, 8.83, 6.506], [8.045, 3.649, 6.202], [2.57, 0.615, 10.545], [3.389, 3.904, 15.683], [3.29, 5.213, 6.164], [7.895, 8.318, 9.953], [9.198, 2.8, 10.585], [5.373, 6.556, 9.584], [6.962, 5.302, 12.945], [5.24, 3.899, 9.304], [5.904, 4.09, 13.263], [7.568, 4.75, 11.546], [1.117, 7.121, 7.215], [5.692, 2.496, 12.765], [1.428, 1.684, 5.621], [7.371, 4.934, 5.373], [9.78, 4.975, 8.467], [10.031, 1.515, 11.101], [6.162, 5.963, 5.862], [6.855, 2.518, 6.225], [9.676, 9.382, 6.769], [8.59, 4.231, 7.642], [10.389, 1.69, 6.189], [6.303, 8.113, 9.539], [3.717, 4.89, 7.694], [0.492, 8.458, 6.523], [3.058, 9.604, 13.41], [10.261, 4.646, 12.099], [5.166, 2.31, 9.669], [7.402, 1.382, 14.937], [3.339, 8.819, 23.508], [3.54, 4.544, 13.718], [8.581, 1.332, 18.365], [6.036, 6.643, 12.86], [1.59, 2.418, 23.077], [1.591, 7.667, 23.075], [2.963, 1.822, 15.163], [6.842, 6.378, 23.444], [5.02, 9.707, 17.961], [3.339, 5.003, 21.977], [5.09, 7.666, 23.076], [1.739, 4.568, 17.886], [0.215, 2.142, 19.246], [3.778, 5.368, 11.901], [4.922, 6.856, 17.728], [10.344, 10.253, 21.976], [2.988, 7.556, 19.298], [1.048, 10.124, 17.898], [10.338, 3.569, 23.501], [5.089, 9.133, 21.688], [1.759, 3.447, 19.534], [4.955, 3.27, 19.543], [6.545, 5.75, 18.229], [0.94, 7.386, 15.058], [8.523, 4.426, 15.692], [0.091, 7.483, 19.174], [10.341, 6.379, 23.444], [3.341, 1.129, 23.45], [1.591, 3.882, 21.686], [1.537, 8.912, 19.363], [6.871, 0.158, 17.948], [8.592, 9.137, 21.684], [1.592, 1.156, 21.496], [8.593, 6.408, 21.489], [8.59, 2.416, 23.07], [10.341, 8.82, 23.501], [8.888, 3.146, 19.355], [6.837, 3.567, 23.497], [5.087, 1.154, 21.49], [6.841, 1.127, 23.44], [0.079, 5.845, 17.99], [3.482, 5.544, 16.91], [5.09, 6.405, 21.492], [7.362, 2.879, 15.533], [5.088, 2.417, 23.071], [8.59, 3.886, 21.682], [8.596, 1.157, 21.488], [10.34, 5.002, 21.975], [1.593, 6.404, 21.492], [6.84, 10.251, 21.975], [9.936, 6.005, 16.034], [3.34, 3.57, 23.503], [8.537, 6.585, 18.209], [6.839, 5.002, 21.975], [3.34, 10.252, 21.981], [10.355, 4.628, 19.831], [3.378, 1.26, 16.907], [6.627, 7.262, 19.61], [3.399, 4.601, 19.978], [3.338, 10.059, 19.809], [1.593, 9.131, 21.684], [8.592, 7.669, 23.072], [9.128, 4.068, 17.652], [3.34, 6.377, 23.447], [10.34, 1.128, 23.447], [5.088, 3.884, 21.681], [4.989, 4.361, 17.899], [6.841, 8.818, 23.5], [6.955, 4.2, 19.706], [1.786, 6.878, 16.805], [5.629, 1.597, 18.678], [10.122, 9.908, 19.93], [9.714, 8.34, 15.051], [7.13, 5.717, 16.332], [1.988, 3.32, 13.458], [8.496, 8.212, 19.551], [0.629, 4.368, 13.533], [1.055, 1.259, 15.072], [3.952, 0.692, 18.439], [5.294, 7.47, 14.354], [1.523, 5.781, 14.015], [4.178, 6.25, 15.003], [4.243, 8.434, 13.192], [6.602, 8.135, 15.202], [4.796, 8.286, 19.346], [10.02, 3.359, 14.534], [6.739, 0.393, 15.975], [7.005, 9.79, 19.866], [8.24, 7.673, 16.117], [10.235, 0.57, 18.579], [8.16, 5.47, 13.966], [3.243, 2.152, 19.331], [4.32, 7.183, 11.513], [8.263, 9.077, 17.677]]}, "run_times": ["melt and quench of 2 cells with the learned potential PET-MAD, 64 runs (166 atoms): 2,160 to 4,729 s each on 4 vCPUs (Intel Xeon).", "r²SCAN relaxation, 128 runs (166 atoms): 83 to 837 s each on 16 vCPUs (AMD EPYC, Intel Xeon).", "HSE06 single point, 4 runs (166 atoms): 379 to 714 s each on 16 vCPUs (AMD EPYC, Intel Xeon)."]}